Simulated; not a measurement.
{"fragment": "(CH3)2NNH2", "formula": "C2H8N2", "covered_by": "NH*, 12 in the cell, or 10.7 a nm²", "face": "Mo(110)", "about": "Part of a network of reactions for the thermal atomic layer deposition of Mo on itself. The slab was cut from the crystal at rev-vdW-DF2's lattice (a = 3.149 Å), and is 6.7 Å thick, with its lowest 50% of atoms held. In rev-vdW-DF2's tests of this slab with Cl, CO and an adatom, a finer k-mesh than the energies' moved an energy of adsorption by up to 0.03 eV (1.5%), a wider cell (where the site was the same) by 0.02 eV (0.8%), and more held layers by 0.02 eV (0.9%), where the percentages are of those energies' mean size. ", "method": "Plane-wave PAW DFT in our DFT code. rev-vdW-DF2 made the structures and vibrations, from starts that learned potentials proposed, and r²SCAN+rVV10, optB88-vdW and RPBE are single points on those structures. optB88-vdW is close kin to rev-vdW-DF2, so their agreement shows little. RPBE has no dispersion, so it binds large fragments too weakly, to the slab and to each other. A star marks what is adsorbed. Energies are electronic, with no zero-point energy unless they say so. PET-MAD ran with D3 dispersion. The slab is Mo64, with its lowest 32 atoms held, in a cell of 1.12 nm² by 25 Å, with a dipole correction. Its k-mesh is 2×2 shifted for structures and 3×3 for energies, which are extrapolated from a Gaussian smearing of 0.2 eV. Each energy had a search for lower electronic states. rev-vdW-DF2's also tested for a magnet, and the other methods have spin only where it found one. In a bond or a structure the slab's atoms are marked (s) and the layer's (l), and z is from the slab's highest atom under the layer alone. Atoms count as bonded within 1.22 times the sum of their covalent radii plus 0.1 Å, and hollows of different stacking aren't told apart. Wavenumbers are with the slab held still, so by the reduced mass the stretch of a bond to one of its atoms is too low, by up to about half where that atom is much the lighter. The layer is held still too, so the stretch of a heavy atom's bond to one of its light atoms can be several times too low. The layer's copies are spectators, and whatever the equation names is added to them. Every structure has that same count, which stay whole on the slab but are arranged anew, and its energy is taken against the layer alone, as its own search arranged it, which needn't be the lowest way. What is added can squeeze the spectators into the rest of a small cell, which can cost more than on a wide face at this coverage. Only a metal atom that is added, bare or in a complex, may bond to spectators, and not if one of its ligands is their like. Any other bond to one counts as another species, and so as another step. Whether such a layer would form, or last at a process's temperature, isn't tested here.", "the_layer_alone_in_rev-vdW-DF2": {"copies_by_their_bonds": {"N to 3 Mo": 8, "N to 4 Mo": 4}}, "known_errors": ["Against 9 binding energies of H, O and small molecules on Ru, Rh and Ir, derived from measurements, the mean absolute error was 0.33 eV (29% of the mean size) in rev-vdW-DF2, 0.49 (43%) in r²SCAN+rVV10, 0.33 (29%) in optB88-vdW and 0.29 (25%) in RPBE. In rev-vdW-DF2, all of them were too strong. RPBE's error is mostly that of NH₃ and two alkanes, which it binds too weakly or not at all. In rev-vdW-DF2, 7 differences between them of over 0.2 eV (0.61 on average) were 25% off, and 100% had the right sign. So rev-vdW-DF2 missed our pass mark (0.2 eV and 25%, with differences under 50% off and 85% right in sign). Trends between faces are barely tested. No measured case had a halogen, a precursor or a large ligand, or was on Mo or a compound.", "That check is of clean faces. Among spectators only two values were checked, water's binding among O on Ru and CO's barrier to burning among O on Rh (with 0.44 of a layer, against the measured 0.5), and the mean absolute error was 0.18 eV (20% of the mean size) in rev-vdW-DF2, 0.33 (37%) in r²SCAN+rVV10, 0.18 (21%) in optB88-vdW and 0.27 (30%) in RPBE. These are too few for a pass.", "A lower arrangement may exist. A fragment that is no step's reactant has seldom had such a start.", "Of 161 random states and tops on covered faces, a search twice as long from another seed found one lower by over 0.1 eV for 29 (18%), by 1.12 eV at most, and only a higher one for 25. It found one for 1 of the 2 that had none.", "In 14 random cases with no spin in the narrower cells, VASP's r²SCAN+rVV10 gave the saddles' heights over their two ends within 0.008 eV of this program's on average (1.0% of their mean size), and 0.04 eV at worst."], "search": "The learned potential PET-MAD relaxed 72 starts, and then 32 changes to the lowest. Another learned potential relaxed the lowest again. DFT relaxed 5 of the proposed structures.", "reaction": "(CH3)2NNH2(g) → (CH3)2NNH2*", "its_energy_eV": {"covered": {"rev-vdW-DF2": -0.63, "r²SCAN+rVV10": -0.67, "optB88-vdW": -0.73, "RPBE": 0.0, "range": "0.73 eV, 144% of their mean size (0.10 eV without RPBE)", "signs": "too near zero to tell"}, "clean": {"rev-vdW-DF2": -1.78, "r²SCAN+rVV10": -1.97, "optB88-vdW": -1.8, "RPBE": -0.61}}, "rise_from_the_clean_face_eV": {"rev-vdW-DF2": 1.15, "r²SCAN+rVV10": 1.3, "optB88-vdW": 1.08, "RPBE": 0.62, "range": "0.68 eV, 66% of their mean size (0.22 eV without RPBE)", "signs": "agree"}, "in_rev-vdW-DF2": {"bonded": "no bond to the slab", "bonded_on_the_clean_face": "N to 1 Mo (×2)", "bonds_to_the_slab_Å": "none, and the nearest contact is 2.86 Å", "own_bonds_Å": {"C1–N5": 1.46, "N5–C6": 1.45, "N5–N10": 1.43}, "bader_charge_e": -0.03, "bader_charges_e": {"C1": 0.31, "N5": -0.65, "C6": 0.35, "N10": -0.66}, "work_function_eV": {"the_layer_alone": 2.9, "with_it": 2.73}, "wavenumbers_cm-1": "29 47 53 79 86 107 259 282 354 405 423 474 802 941 1001 1051 1078 1127 1197 1236 1304 1382 1405 1421 1429 1436 1452 1597 2812 2828 2950 2978 2993 3030 3156 3242", "to_the_nearest_spectators_Å": ["N5–H(l) 2.06", "N10–H(l) 2.47", "H2–H(l) 2.53"], "structure_Å": "C1 0.00 0.00 3.92; H2 -0.55 -0.23 2.99; H3 0.78 -0.76 4.05; H4 -0.70 -0.06 4.78; N5 0.61 1.32 3.80; C6 1.43 1.66 4.95; H7 2.22 0.91 5.07; H8 0.84 1.70 5.90; H9 1.88 2.65 4.79; N10 -0.36 2.36 3.61; H11 -0.80 2.20 2.68; H12 -1.12 2.26 4.31; H(l) 1.57 1.34 1.98; H(l) 0.71 3.88 1.98; H(l) -2.42 -1.76 2.25"}, "notes": ["(CH3)2NNH2* is bound differently on the clean face (N to 1 Mo (×2)), so the two faces' values are of unlike states."], "run_times": ["a search for a fragment's layers with the learned potential PET-MAD (100 atoms): 1,037 s on 16 vCPUs (AMD EPYC).", "anneals by molecular dynamics, and relaxations with a learned potential, and not DFT (88 atoms): 86 s on one shared H100.", "relaxations with a learned potential, and not DFT, 2 runs (88 to 100 atoms): 1 s each on one shared H100.", "rev-vdW-DF2 relaxation of a slab in our DFT code, 9 runs (88 to 100 atoms): 40 to 796 s each on 16 vCPUs (AMD EPYC, Intel Xeon).", "rev-vdW-DF2 single point on a slab in our DFT code, with a search for lower electronic states, 5 runs (88 to 100 atoms): 22 to 848 s each on 16 vCPUs (AMD EPYC, Intel Xeon).", "a search for a fragment's poses with the learned potential PET-MAD (76 atoms): 251 s on 16 vCPUs (AMD EPYC).", "a search for a fragment's poses among spectators with the learned potential PET-MAD (100 atoms): 410 s on 16 vCPUs (AMD EPYC).", "r²SCAN+rVV10 single point on a slab in our DFT code, with a search for lower electronic states, 2 runs (88 to 100 atoms): 134 to 210 s each on 16 vCPUs (AMD EPYC).", "optB88-vdW single point on a slab in our DFT code, with a search for lower electronic states, 2 runs (88 to 100 atoms): 40 to 79 s each on 16 vCPUs (AMD EPYC).", "RPBE single point on a slab in our DFT code, with a search for lower electronic states, 2 runs (88 to 100 atoms): 44 to 53 s each on 16 vCPUs (AMD EPYC).", "rev-vdW-DF2 force constants of an adsorbate by finite differences in our DFT code, 2 runs (100 atoms): 1,484 to 1,957 s each on 16 vCPUs (Intel Xeon)."]}